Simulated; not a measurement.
{"formula": "MgAl2Se4", "space_group": "R-3m", "property": "lattice thermal conductivity", "of": {"temperature_K": 600}, "method": {"name": "the phonons' Boltzmann equation with three-phonon, four-phonon and isotope scattering, and wave-like tunnelling between branches, on forces from r²SCAN+rVV10", "program": "The DFT code, phono3py 4.13 and FourPhonon 1.3, with our own scripts for the force constants", "known_error": "In our test of r²SCAN+rVV10 near 300 K on 14 crystals of layers or chains, and none of molecules, it was typically a factor of 1.4 from the measured value, and mostly too high."}, "notes": ["The crystal is taken as perfectly ordered, and any mixing of its elements on one kind of site, as in a solid solution, would usually lower the conductivity, and greatly if their masses differ widely.", "The conductivity is a mean over directions, for the perfect lattice as it is at 0 K, whether or not that survives to this temperature.", "The force constants were fitted to the forces in 114 randomly displaced supercells, with Born charges found by perturbation theory with r²SCAN.", "Across weak bonds the value is the least sure: in three layered crystals, other random supercells moved it by 11 to 24%, and the ratio of the best direction to the worst by up to 37%.", "The strongest bonds set the cubic forces' share, which says little of a loosely held atom.", "The carriers' medians are weighted by the heat that each mode carries, and that of the free path needn't be the product of the other two. These medians follow whichever modes still carry the heat, so more scattering can raise them.", "The carriers' speed along a direction is only its part that way, and the figures that name no direction are of the mean.", "Branches are counted from the lowest at each wavevector.", "The phonons' mesh has 1,521 wavevectors, and a listed mode's share of the heat is that of all its equivalent wavevectors together. The modes nearest Γ also stand for the longer waves that the mesh misses, so their shares, and those of the lowest frequencies, depend on the mesh. The four-phonon rates are sampled at random, so the lifetime and share of a mode that is scattered mostly that way can be far off.", "Tunnelling between branches is in the conductivity, and is left out of the shares of the heat and of the medians.", "The grains' walls are taken to scatter every phonon. The values by axis within one grain have the bulk crystal's tunnelling.", "An element's sites are numbered in the order in which the structure lists them.", "Wavevectors q are in the reciprocal axes of the conventional cell.", "The remaining notes are on the crystal's structure and ground state.", "The gap in r²SCAN+rVV10 is typically 20 to 30% too narrow, by our tests."], "caution": "The crystal's structure or ground state is in some doubt; see the notes after the results.", "values": {"conductivity_W_per_m_K": 5.2, "conductivity_by_axis_W_per_m_K": {"a": 7.3, "b": 7.3, "c": 1.1}, "isotopically_pure_conductivity_W_per_m_K": 5.3, "conductivity_in_100_nm_grains_W_per_m_K": 3.8, "conductivity_by_axis_within_one_100_nm_grain_W_per_m_K": {"a": 5.4, "b": 5.4, "c": 0.56}, "frequency_below_which_heat_is_carried_in_100_nm_grains_cm-1": {"50%": 78, "90%": 128}, "percent_of_heat_by_the_lowest_three_branches_in_100_nm_grains": 46, "lattice_thermal_diffusivity_mm2_per_s": 3.1, "isochoric_heat_capacity_MJ_per_m3_K": 1.69, "heat_carriers": {"median_free_path_nm": 19, "median_speed_km_per_s": 2.2, "median_lifetime_ps": 7.3, "percent_of_heat_capacity_that_carries_half_the_heat": 3.2}, "heat_carriers_along_the_best_direction": {"median_speed_km_per_s": 1.9, "median_lifetime_ps": 7.0, "percent_of_heat_capacity_that_carries_half_the_heat": 2.4}, "heat_carriers_along_the_worst_direction": {"median_speed_km_per_s": 1.7, "median_lifetime_ps": 49, "percent_of_heat_capacity_that_carries_half_the_heat": 0.08}, "frequency_below_which_heat_is_carried_cm-1": {"50%": 64, "90%": 118}, "percent_of_heat_by_frequency_cm-1": {"0 to 20": 6, "20 to 40": 29, "40 to 60": 11, "60 to 80": 15, "80 to 100": 16, "100 to 120": 14, "120 to 140": 4, "over 140": 4}, "percent_of_heat_by_branch": {"1": 16, "2": 19, "3": 21, "4": 8, "5": 8, "6": 11, "7 to 21": 18}, "modes_that_carry_the_most_heat": [{"branch": 3, "at": "q = (1/13, 0, 0)", "equivalent_wavevectors": 6, "frequency_cm-1": 37, "speed_km_per_s": 4.4, "lifetime_ps": 34, "percent_of_heat": 2.9}, {"branch": 3, "at": "q = (1/13, 0, 1/3)", "equivalent_wavevectors": 6, "frequency_cm-1": 37, "speed_km_per_s": 4.4, "lifetime_ps": 32, "percent_of_heat": 2.4}, {"branch": 3, "at": "q = (0, 1/13, 1/3)", "equivalent_wavevectors": 6, "frequency_cm-1": 38, "speed_km_per_s": 4.3, "lifetime_ps": 32, "percent_of_heat": 2.2}, {"branch": 2, "at": "q = (1/13, 0, 0)", "equivalent_wavevectors": 6, "frequency_cm-1": 21, "speed_km_per_s": 2.5, "lifetime_ps": 65, "percent_of_heat": 1.8}, {"branch": 1, "at": "q = (1/13, 0, 0)", "equivalent_wavevectors": 6, "frequency_cm-1": 14, "speed_km_per_s": 2.2, "lifetime_ps": 68, "percent_of_heat": 1.6}, {"branch": 3, "at": "q = (1/13, 0, 2/3)", "equivalent_wavevectors": 6, "frequency_cm-1": 38, "speed_km_per_s": 4.2, "lifetime_ps": 28, "percent_of_heat": 1.4}, {"branch": 2, "at": "q = (0, 1/13, 1/3)", "equivalent_wavevectors": 6, "frequency_cm-1": 21, "speed_km_per_s": 2.5, "lifetime_ps": 61, "percent_of_heat": 1.4}, {"branch": 3, "at": "q = (0, 0, 1/3)", "equivalent_wavevectors": 2, "frequency_cm-1": 10, "speed_km_per_s": 3.4, "lifetime_ps": 290, "percent_of_heat": 1.4}], "heat_capacity_weighted_anharmonic_linewidth_percent_of_frequency": 2.4, "cubic_forces_at_classical_thermal_displacements_percent_of_harmonic": 26, "four_phonon_percent_of_heat_carrying_phonons_scattering": 17, "tunnelling_percent_of_conductivity": 2}, "structure": {"cell": {"a": 3.875, "c": 38.693}, "sites": [["Mg", "3a", 0, 0, 0], ["Al", "6c", 0, 0, 0.2372], ["Se", "6c", 0, 0, 0.1234], ["Se", "6c", 0, 0, 0.2962]], "relaxed_in": "r²SCAN+rVV10", "starting_structure": "a calculated one from the Materials Project"}, "ground_state": {"method": "r²SCAN+rVV10", "program": "dft", "energy_above_hull_meV_per_atom": 23, "magnetic_order": "none"}, "notes_on_the_results": {"notes": ["The conductivity would be 23% higher without four-phonon scattering, and 7% lower in the relaxation-time approximation.", "Our own correction for the longest sound waves, which phono3py's mesh samples poorly, gives 7% of the conductivity.", "Tunnelling isn't calculated again for the mean values without four-phonon scattering, with one isotope of each element and in grains, but is held at 0.12 W/(m K).", "By the fitted force constants, the lowest optical mode at Γ is 42 cm⁻¹, moving the atoms mostly perpendicular to c, with 76% of its kinetic energy on Se (74% on Se1) and 24% on Al; and the lowest mode of the waves that double the cell, at q = (0, 0, 3/2), is 16 cm⁻¹, moving the atoms mostly perpendicular to c, with 81% of its kinetic energy on Se (48% on Se2 and 33% on Se1) and 11% on Al. Under 40 cm⁻¹ the fit can be off by tens of cm⁻¹, and can hide a weak instability.", "A separate calculation of its harmonic spectrum, by frozen waves, found no imaginary mode at its own wavevectors.", "The remaining notes are on the crystal's structure and ground state.", "The crystal lies 23 meV per atom above another structure of this formula, one built by analogy with a form of ZnAl₂Se₄, in space group I-4."]}, "run_times": {"this_property": ["Drawing of randomly displaced supercells: 1 s on 4 vCPUs (AMD EPYC).", "r²SCAN+rVV10 single point, 104 runs: from 8 s (21 atoms, 20 k-points) to 34 s (28 atoms, 18 k-points) on 16 vCPUs, summing to 24 min.", "r²SCAN+rVV10 single point, 14 runs (21 atoms, 18 k-points): 20 to 26 s each on 4 vCPUs (AMD EPYC), summing to 5.2 min.", "r²SCAN DFPT permittivity and Born charges with their ground state (7 atoms, 98 k-points, 392-point k-mesh for the density and further k-points of its own for the field's response): 73 s on 4 vCPUs (AMD EPYC).", "phono3py and FourPhonon, phonon Boltzmann transport with three-phonon scattering and randomly sampled four-phonon processes, after a fit of force constants to given forces (7 atoms, 1,521 three-phonon q-points): 3.2 min on 16 vCPUs (Intel Xeon).", "Together these used 7.7 vCPU-hours."]}}